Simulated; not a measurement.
{"formula": "W2MoSe2S4", "space_group": "P-6m2", "property": "point defect", "of": {"defect": "Nb on Mo's site"}, "method": {"name": "HSE06 supercell at one k-point, with the atoms held where r²SCAN+rVV10 left them after a search in PBEsol, and corrected for its size", "program": "VASP 6.6.1, with our DFT code for the band gap and the permittivities, and pydefect 0.10.1 for the correction"}, "notes": ["Charges from +1 to −1 were calculated, in a supercell of 81 atoms whose images lie 9.6 Å apart. There, at one mean-value k-point, away from Γ, VASP relaxed ten defect structures with PBEsol, and then, with r²SCAN+rVV10, the best at each charge that the defect held. A relaxation stops, often at its first step in the second functional, once it is predicted to gain under 4 meV more in the first or 8 meV in the second, and that gain is counted. One that runs out of steps may have up to 50 meV left. The size correction (after Kumagai and Oba) uses a static permittivity of 5.1 to 14.0 by axis.", "Where Nb has a partly filled d or f shell, its levels are less sure, since its structures and spins come from semilocal functionals, and a hybrid too can misplace such a shell.", "Each charge's spin was chosen at a k-point that splits degenerate levels, and in PBEsol unless another came close there, so a higher one may be the true one. Only the nearest neighbours are listed, so longer bonds may be left out.", "The remaining notes are on the crystal's structure and ground state.", "The gap in r²SCAN+rVV10 is typically 20 to 30% too narrow, by our tests."], "caution": "Some of these results are doubtful; see the notes after them.", "structure": {"cell": {"a": 3.21, "c": 19.655}, "sites": [["W", "2g", 0, 0, 0.327], ["Mo", "1c", "1/3", "2/3", 0], ["Se", "2g", 0, 0, 0.086], ["S", "2h", "1/3", "2/3", 0.2481], ["S", "2h", "1/3", "2/3", 0.4058]], "relaxed_in": "r²SCAN+rVV10", "starting_structure": "a calculated one from the Alexandria database"}, "values": {"host_band_gap_eV": 1.48, "stable_charges": [0, -1], "transition_levels": [{"charges": "0/-1", "above_valence_band_eV": null, "below_conduction_band_eV": null}]}, "ground_state": {"method": "r²SCAN+rVV10", "program": "our DFT code", "energy_above_hull_meV_per_atom": 20, "magnetic_order": "none"}, "notes_on_the_results": {"notes": ["VASP then ran HSE06 on two of the defect's structures and on the perfect cell, with the atoms held. Those are the states that were stable in r²SCAN or might become so, with any other spin that lay lowest in PBEsol but that neither of the two could hold, and the hybrid hasn't tested any other charge. The valence-band top is the perfect cell's highest level, moved by r²SCAN's step from its k-point to the true top, and the gap of 1.5 eV is HSE06's by our DFT code. These values leave out spin–orbit coupling, which narrows the ground state's gap by 0.05 eV.", "A carrier is widely spread in the hybrid. In so small a cell its exchange with itself and the size correction then make its level too deep, so that isn't settled. In our tests such acceptors came out 0.15 to 0.35 eV deeper than measured.", "As the Fermi level rises through the gap, the defect's charge goes from 0 to −1. (0/−1) isn't settled, and came out 0.37 eV above the valence-band top and 1.11 eV below the conduction-band bottom. No positive state was found to be stable in the gap.", "Counting from the valence-band top, the study from r²SCAN+rVV10's energies, in the same gap, has (0/−1) shallow, about 0.11 eV from the valence-band top by a hydrogen-like model.", "At a charge of 0, with one unpaired electron and 52% of the atoms' spin on two Mo and one Nb, it has 6 Se at 2.55 Å, where Mo had 6 Se at 2.51 Å. At a charge of −1, it has 6 Se at 2.56 Å, where Mo had 6 Se at 2.51 Å.", "At a charge of 0 a carrier has a wide orbital, which in so small a cell gains up to 0.08 eV too much by exchange with itself, so it may be bound that much less."], "on_the_method": {"known_error": "Only two deep acceptors' levels were checked, which were 0.06 and 0.13 eV deeper than measured."}}, "run_times": {"this_property": ["Our DFT code, r²SCAN single point, 2 runs (9 atoms): 16 s (98 k-points) and 18 s (288 k-points) on 4 vCPUs (AMD EPYC).", "Our DFT code, r²SCAN single point with band energies, 3 runs (9 atoms, 98 k-points): from 13 s (bands at 28 k-points) to 22 s (bands at 67 k-points) on 4 vCPUs (AMD EPYC), summing to 48 s.", "Our DFT code, HSE06 single point with band energies (9 atoms, 162 k-points, bands at 1 k-point): 62 s on 16 vCPUs (Intel Xeon).", "Our DFT code, r²SCAN single point with band energies (9 atoms, 162 k-points, bands at 4 k-points): 8 s on 4 vCPUs (Intel Xeon).", "Our DFT code, r²SCAN DFPT Γ-point phonons, permittivity and Born charges with their ground state (9 atoms, 200 k-points, further k-points of its own for the field's response): 52 s on 16 vCPUs (Intel Xeon).", "pydefect, finite-size charge corrections, 10 runs: 2 to 3 s each on 4 vCPUs, summing to 24 s.", "Its runs, timed or not, include those on the perfect crystal, and the semilocal search for the defect's structures."]}}